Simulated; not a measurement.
{"property": "capture of carriers at a defect's level", "host": "SiGe, ordered as zinc blende (the real alloy is random)", "formula": "SiGe", "space_group": "F-43m", "defect": "C on a site of Si next to an interstitial F", "symbol": "C_Si–F_i", "level": "(0/-1)", "method": "Every value is calculated by DFT, and not measured, in our plane-wave PAW DFT code. Each is under its method's name: the screened hybrid HSE06; DD-r²SCAN, which is r²SCAN with a share of 1/ε∞ = 0.081 of unscreened exact exchange; the middle-range hybrid HISS; or plain r²SCAN, whose gap is too narrow. The cell has 216 sites, on r²SCAN's lattice, with a shifted 2×2×2 k-mesh and smooth cutoffs centred on 510 eV (HSE06 and HISS) and 570 eV (DD-r²SCAN and r²SCAN). The defect's runs and the band edges take large frozen cores for Ge. Each charge's start came from a search of many sites, shapes and spins in r²SCAN and HSE06, on an earlier build. HSE06 relaxed those starts. To find two states that a downhill path joins, one charge's structure is then given the other charge and relaxed. Each method relaxed both states at those spins, and followed each along the line through the minima, with closed shells kept unpolarised. Lower electronic states were searched for at both minima's structures, and not at the other points. The points take a looser SCF tolerance than the default, which moved a test's energy by under 0.2 meV. Where the carrier leaves its orbital on the defect, the difference of the two curves is extended as a straight line. Levels have Kumagai and Oba's correction (Phys. Rev. B 89, 195205), and count from that method's own band edges. Cross-sections follow Alkauskas, Yan and Van de Walle (Phys. Rev. B 90, 075202), on each method's anharmonic curves. All take HSE06's electron–phonon coupling with the bands within 26 meV of the edge, uncorrected for the cell's charge, and a point charge's Sommerfeld factor at HSE06's harmonic mean mass. That analysis is by our own code. There is no spin–orbit coupling, dispersion term, vibrational entropy or narrowing of the gap by vibrations.", "lab_check": {"result": "This kind missed most of the marks that were set before it was compared with measurements. Only its levels passed. The figures are HSE06's, mostly for Si, Ge and GaN, and no gate oxide or silicon nitride was checked.", "levels": "Passed in HSE06 and DD-r²SCAN, and missed in the other two. 55 of 57 were found, and missed by 0.13 eV on average (10% of the gap), and by up to 0.67. DD-r²SCAN's missed by 0.13, HISS's by 0.18 and r²SCAN's by 0.28. Differences within a host missed by 0.14 eV, which is 90% of their mean size, though those over 0.2 eV had the right sign in 93% of pairs. The only three in oxides (Ga₂O₃ and ZnO) were all about 0.4 eV too shallow (34 to 71% of their depth). HSE06's gaps of GaN and AlN are 8% too narrow, and the other hybrids' 5 to 16% too wide. Oxides' gaps may be further off.", "relaxation_energies": "Missed. 20 were too large by 0.17 eV on average (53% of the measured mean), as an offset and not a factor, and the other hybrids' were larger still. In GaN about 0.07 eV of that comes from how the measured ones are defined. Changes within a host were good to 28%, and those over 0.1 eV had the right sign in 96% of pairs. Ten phonon energies were 37% too low, largely as they leave out the ions beyond the cell.", "light": "Missed. All 16 energies were too low, by 0.45 eV on average (17%; DD-r²SCAN's missed by 12% and HISS's by 11%) and by up to 1.3 in ZnO, though changes over 0.2 eV within a host all had the right sign. Ten widths in GaN were within 11% on average, but their order was unreliable.", "cross_sections": "Missed badly. 30 of 44 got a value. The 16 that release under three times their relaxation energy were off by a median factor of 10, and by up to 10⁵. The other 14 were off by a median factor of about 6,000, and by up to 10¹⁰ or more, nearly all too low, as were all 7 at attractive centres.", "barriers": "Missed. The cross-sections' own had a value for only 11, which missed by 0.02 eV on average, or as much as their size. Of the 16 classical barriers on the curves, 8 were under 0.1 eV, and the rest were 0.12 to 2.3 eV. So a high barrier or a small cross-section here doesn't show that the real capture is slow."}, "known_error": "A random sample, of 69 levels of 25 defects, was repeated in HSE06 in a cell about twice as large, at one k-point. In gaps over 2 eV the levels moved by 0.3% of the gap on average, the relaxation energies by 1.5% of their mean and the barriers by 5% of theirs. In narrower gaps those were 1.3%, 7% and 27%, the last mostly in a few cases. Cross-sections typically moved under twofold, but at worst by over 10⁵ (in Ge). By the later, fuller set of those repeats, about one in nine distances between the minima, and one in seven Huang–Rhys factors, moved by 10% or more. Searching 26 crossings in all coordinates changed their barriers by about 20% of their mean, and lowered 5 by over 0.1 eV. In a small cell, VASP's HSE06 repeated 172 sums of the two relaxation energies to 0.3% of their mean in the wider gaps, and to 0.5% in the narrower. In one more it ended in another electronic state, and was 55% higher. A barrier that rests on an extended curve is rough. Searching 61 defects again, with three times the random moves, found a lower state at 7 of their 183 stable charges (4%).", "definitions": "Q is the mass-weighted distance along the straight line from the higher charge's minimum (x = 0) to the lower's (x = 1). A charge's relaxation energy is its energy at the other's structure above its own minimum. Its phonon energy is from the cell's curvature along Q about that minimum, and its Huang–Rhys factor counts the phonons in its relaxation. A barrier on the curves is the least classical energy at which the two states meet, with the carrier at its band's edge. Tunnelling or a crossing off the line can make a real activation energy far lower, and a repulsive centre's field adds to it. Marcus's is (released − λ)²/4λ, for the mean relaxation energy λ, where the two are within twofold. A capture is inverted if it releases more than the final charge's relaxation energy. Light's energies are vertical ones, between the level and that band's edge. They're given where they lie in the gap and both charges keep the carrier on the defect, and don't show that it glows. A width is at half height, for a Gaussian. It takes one vibration along the line for all those in the cell, and so is narrower than they would give wherever soft and stiff ones both take part. A cross-section is for direct capture by many phonons alone, into one final structure, and is the coefficient over √(3kT/m), with the density-of-states mass. It leaves out capture through excited or hydrogen-like states, other vibrations, Auger capture and light, so a real one can be far larger. The carrier is taken to be in its band, though many oxides trap holes by themselves. A host's atom between the sites, with an empty site beside it, has sometimes just swung aside by about 1 Å, with its bonds whole. A small v is a vacancy.", "notes_with_values_in_HSE06_unless_they_name_another_method": ["Some of these results are doubtful; see the notes after them."], "band_gap_eV": {"HSE06": 1.09, "DD-r²SCAN": 1.1, "HISS": 1.35, "r²SCAN": 0.77}, "level_above_valence_band_eV": {"HSE06": 0.99, "DD-r²SCAN": 0.98, "HISS": 1.28, "r²SCAN": 0.75}, "distance_between_the_minima_u½Å": {"HSE06": 2.11, "DD-r²SCAN": 2.0, "HISS": 2.06, "r²SCAN": 1.95}, "longest_move_of_an_atom_Å": {"HSE06": 0.22, "DD-r²SCAN": 0.21, "HISS": 0.21, "r²SCAN": 0.2}, "states": [{"charge": 0, "net_spin_μB": 1, "structure_in_HSE06": "One F lies between the sites, with 1 Si at 1.65 Å. One C lies on a 4-fold site of Si, with 4 Ge at 2.04 to 2.09 Å. One Ge lies between the sites, with 1 C at 2.04 Å, 1 F at 2.18 Å, 2 Si at 2.43 Å and 1 Ge at 2.86 Å. A 4-fold site of Ge is empty, 1.22 Å from the F, 2.54 Å from the C and 1.04 Å from the Ge.", "relaxation_energy_eV": {"HSE06": 0.2, "DD-r²SCAN": 0.19, "HISS": 0.21, "r²SCAN": 0.16}, "phonon_energy_meV": {"HSE06": 19, "DD-r²SCAN": 19, "HISS": 20, "r²SCAN": 19}, "Huang_Rhys_factor": {"HSE06": 10.0, "DD-r²SCAN": 9.5, "HISS": 11.0, "r²SCAN": 8.7}}, {"charge": -1, "net_spin_μB": 0, "structure_in_HSE06": "One F lies between the sites, with 1 Si at 1.62 Å. One C lies on a 4-fold site of Si, with 4 Ge at 2.05 to 2.09 Å. One Ge lies between the sites, with 1 C at 2.09 Å, 1 F at 2.38 Å, 2 Si at 2.43 Å and 1 Ge at 2.71 Å. A 4-fold site of Ge is empty, 1.21 Å from the F, 2.58 Å from the C and 1.25 Å from the Ge.", "relaxation_energy_eV": {"HSE06": 0.16, "DD-r²SCAN": 0.15, "HISS": 0.17, "r²SCAN": 0.13}, "phonon_energy_meV": {"HSE06": 19, "DD-r²SCAN": 19, "HISS": 20, "r²SCAN": 18}, "Huang_Rhys_factor": {"HSE06": 8.6, "DD-r²SCAN": 7.9, "HISS": 8.6, "r²SCAN": 6.9}}], "electron_capture": {"reaction": "C_Si–F_i(0) + e⁻ → C_Si–F_i(-1)", "centre": "neutral", "energy_released_eV": {"HSE06": 0.1, "DD-r²SCAN": 0.12, "HISS": 0.07, "r²SCAN": 0.02}, "barrier_on_the_curves_eV": {"HSE06": 0.01, "DD-r²SCAN": 0.0, "HISS": 0.02, "r²SCAN": 0.03}, "Marcus's_barrier_eV": {"HSE06": 0.01, "DD-r²SCAN": 0.0, "HISS": 0.02, "r²SCAN": 0.03}, "absorbed_light_that_frees_the_carrier_eV": {"HSE06": 0.3, "DD-r²SCAN": 0.31, "HISS": 0.28, "r²SCAN": 0.19}, "direct_multiphonon_cross_section_at_300_K_cm²": {"HSE06": 2e-14, "DD-r²SCAN": 2.9e-14, "HISS": 8.7e-15, "r²SCAN": 5.2e-15}, "its_range_among_the_hybrids_in_decades": 0.5, "in_HSE06": {"coupling_eV_per_u½Å": 0.031, "coupling_taken_at": "C_Si–F_i(-1)", "Sommerfeld_factor_at_300_K": 1.0, "coefficient_at_300_K_cm³_per_s": 4.1e-07, "cross_section_cm²": {"150 K": 3.2e-14, "450 K": 1.5e-14}, "its_activation_energy_near_300_K_eV": -0.02}}, "hole_capture": {"reaction": "C_Si–F_i(-1) + h⁺ → C_Si–F_i(0)", "centre": "attractive", "energy_released_eV": {"HSE06": 0.99, "DD-r²SCAN": 0.98, "HISS": 1.28, "r²SCAN": 0.75}, "barrier_rests_on_an_extended_curve_in": "HSE06, DD-r²SCAN and r²SCAN", "barrier_on_the_curves_eV": {"HSE06": 1.56, "DD-r²SCAN": "1.1 to 2.0, by where the extension begins", "HISS": "not found, as too few points count", "r²SCAN": 0.63}, "Marcus's_barrier_eV": {"HSE06": 0.92, "DD-r²SCAN": 0.97, "HISS": 1.53, "r²SCAN": 0.64}, "emitted_light_eV": {"HSE06": 0.8, "DD-r²SCAN": 0.79, "HISS": 1.07, "r²SCAN": 0.59}, "its_width_at_0_K_eV": {"HSE06": 0.15, "DD-r²SCAN": 0.14, "HISS": 0.16, "r²SCAN": 0.13}, "doubts_on_the_cross_section": "In HSE06 the capture releases over three times its relaxation energy, where one vibration gives far too little, and other routes usually take over. An attractive centre often captures much faster through its hydrogen-like states.", "direct_multiphonon_cross_section_at_300_K_cm²": {"HSE06": "under 1e-24", "r²SCAN": 7.9e-22}, "in_HSE06": {"coupling_eV_per_u½Å": 0.0076, "coupling_taken_at": "C_Si–F_i(-1)", "Sommerfeld_factor_at_300_K": 5.4}}, "agreement_between_methods": {"the_level_lies": {"in the gap's upper half": "HSE06, DD-r²SCAN, HISS and r²SCAN"}, "the_lower_barrier_on_the_curves_is": {"the electron's": "HSE06 and r²SCAN"}, "the_electron's_capture_is": {"not inverted": "HSE06, DD-r²SCAN, HISS and r²SCAN"}, "the_hole's_capture_is": {"inverted": "HSE06, DD-r²SCAN, HISS and r²SCAN"}, "range_of_λ_among_the_hybrids_as_percent_of_its_mean": 14}, "atoms_in_HSE06": {"orbital_that_takes_the_carrier": "By Löwdin's projections at x = 0.5 and one k-point, which can make like atoms differ, it has 32% on Ge1 (mostly p), 5% on Si3 (mostly p), 5% on Si2 (mostly p) and 5% on C1 (mostly s), and 11% on the half of the atoms that is furthest from the defect.", "bonds_and_near_distances_that_change_most_Å_from_0_to_-1": ["F1–Ge1 2.182 → 2.380", "Ge4–Ge1 2.861 → 2.710", "C1–Ge1 2.037 → 2.088", "Ge3–C1 2.077 → 2.050", "Ge2–C1 2.077 → 2.050", "Si1–F1 1.647 → 1.623"], "columns": "atom | place at x = 0, in Å from the defect's middle | move to x = 1, in Å | moments at x = 0 and 1, in μB", "nearest_atoms": ["Ge1 | -0.80 -0.30 -0.30 | -0.12 -0.13 -0.13 | 0.27 0.00", "F1 | 0.41 0.99 0.99 | 0.02 -0.03 -0.03 | 0.02 0.00", "C1 | 0.89 -1.10 -1.10 | 0.04 -0.02 -0.02 | 0.05 0.00", "Si1 | 1.15 2.02 2.02 | -0.02 -0.03 -0.03 | 0.01 0.00", "Ge2 | 2.09 0.20 -2.20 | 0.01 -0.02 0.01 | 0.02 0.00", "Ge3 | 2.09 -2.20 0.20 | 0.01 0.01 -0.02 | 0.02 0.00", "Ge4 | -0.34 -2.29 -2.29 | 0.01 0.00 0.00 | 0.04 0.00", "Si2 | -1.89 -1.06 1.73 | 0.01 0.05 0.00 | 0.07 0.00", "Si3 | -1.89 1.73 -1.06 | 0.02 0.00 0.05 | 0.07 0.00", "Ge5 | 2.37 3.28 0.43 | 0.00 -0.01 0.00 | 0.00 0.00", "Ge6 | 2.37 0.43 3.28 | -0.01 0.00 -0.01 | 0.00 0.00"]}, "curves_in_HSE06": {"columns": "x | Q in u½Å | the cell's energy in eV above its own minimum, of C_Si–F_i(0) | of C_Si–F_i(-1). Brackets mark a point that the curve leaves out, as one charge's electrons are changing their state there or before it, and a dash one that wasn't obtained.", "points": ["-3.20 | -6.77 | 2.649 | –", "-2.89 | -6.11 | 1.886 | –", "-1.80 | -3.81 | 0.563 | (0.907)", "-0.85 | -1.79 | 0.135 | (0.466)", "0.00 | 0.00 | 0.000 | 0.163", "0.25 | 0.53 | 0.012 | 0.096", "0.50 | 1.06 | 0.049 | 0.044", "0.75 | 1.59 | 0.110 | 0.011", "1.00 | 2.11 | 0.196 | 0.000", "1.88 | 3.97 | 0.697 | 0.161", "2.68 | 5.66 | 1.410 | 0.615", "3.50 | 7.40 | 2.366 | 1.394", "4.41 | 9.32 | (3.504) | 2.567"]}, "host_crystal": {"primitive_cell_Å": ["2.7734 -2.7734 0.0000", "-2.7734 0.0000 -2.7734", "2.7734 2.7734 0.0000"], "supercell_matrix": [[3, 6, 3], [3, 0, 3], [3, 0, -3]], "nearest_image_Å": 16.6, "means_over_directions_in_HSE06": {"optical_permittivity": 12.37, "static_permittivity": 12.4}, "masses_of_one_band_and_valley_in_HSE06": {"electron": {"density_of_states": 0.33, "harmonic_mean": 0.26}, "hole": {"density_of_states": 0.46, "harmonic_mean": 0.16}}}, "notes_on_the_results": {"notes_with_values_in_HSE06_unless_they_name_another_method": ["C_Si–F_i(0) is never the lowest charge (a negative U), by at least 0.11 eV: +1 and -1 are equal at 0.63 eV from the valence band's edge.", "This C_Si–F_i(-1) lies 0.47 eV above the lowest that was found at that charge, and so is metastable. The level between the two charges' lowest states is at 0.52 eV from the valence band's edge.", "The search for starts, in HSE06 or r²SCAN, met a state well under its own lowest C_Si–F_i(-1), at this charge or another, in which the host had rearranged further or another defect had formed. That state wasn't taken as a start.", "In the search for starts this pair at -1 lay above its separated parts at every Fermi level, so there it isn't bound, and would last only while they can't move.", "In DD-r²SCAN the range of the hole's barrier includes an extension from a point at which two orbitals seem to mix, which tends to be too high."]}, "run_times": ["HSE06 relaxation and search for lower electronic states in our DFT code, 4 runs (217 atoms): 49 to 73 s each on one H100.", "HSE06 in our DFT code: both charges' relaxations, the points of both curves, and the searches for lower electronic states (217 atoms): 649 s on one H100.", "HSE06 relaxation of the perfect supercell, and band edges in the primitive cell, in our DFT code (216 atoms): 23 s on one H200.", "HSE06 electron–phonon couplings with the band edges in our DFT code (217 atoms): 242 s on one H100.", "DD-r²SCAN in our DFT code: both charges' relaxations, the points of both curves, and the searches for lower electronic states (217 atoms): 1,153 s on one H100.", "DD-r²SCAN relaxation of the perfect supercell, and band edges in the primitive cell, in our DFT code (216 atoms): 24 s on one H200.", "HISS in our DFT code: both charges' relaxations, the points of both curves, and the searches for lower electronic states (217 atoms): 744 s on one H100.", "HISS relaxation of the perfect supercell, and band edges in the primitive cell, in our DFT code (216 atoms): 33 s on one H100.", "r²SCAN in our DFT code: both charges' relaxations, the points of both curves, and the searches for lower electronic states (217 atoms): 5,874 s on 32 vCPUs (AMD EPYC 9755).", "r²SCAN relaxation of the perfect supercell, and band edges in the primitive cell, in our DFT code (216 atoms): 63 s on 32 vCPUs (AMD EPYC)."]}